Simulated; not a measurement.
{"formula": "Cu2HgGeSe2S2", "space_group": "Fmm2", "property": "lattice thermal conductivity", "of": {"temperature_K": 600}, "method": {"name": "the phonons' Boltzmann equation with three-phonon, four-phonon and isotope scattering, and wave-like tunnelling between branches, on forces from r²SCAN", "program": "The DFT code, phono3py 4.13 and FourPhonon 1.3, with our own scripts for the force constants", "known_error": "In our tests near 300 K, some in PBEsol, crystals that were too anharmonic for this method or had imaginary modes came out at 0.3 to 4 times the measured value."}, "notes": ["Se and S are ordered here on sites with like surroundings, over which a real sample may mix them at random. The conductivity is the ordered model's. Scattering by disorder is left out, so the disordered alloy's may be several times lower, above all where it mixes unlike masses.", "Wavevectors q are in the reciprocal axes of the conventional cell.", "The values leave out spin–orbit coupling.", "The remaining notes are on the crystal's structure and ground state.", "r²SCAN puts Cu's and Ag's filled d levels too high, so such a compound's gap is typically 0.6 to 1.1 eV too narrow, and can close."], "caution": "Some of these results are doubtful; see the notes after them.", "values": {"conductivity_W_per_m_K": null}, "structure": {"cell": {"a": 7.966, "b": 8.006, "c": 10.794}, "sites": [["Cu", "8b", 0.25, 0.25, 0], ["Hg", "4a", 0, 0, 0.2334], ["Ge", "4a", 0, 0, 0.7306], ["Se", "8c", 0, 0.2288, 0.8725], ["S", "8d", 0.2246, 0, 0.6008]], "relaxed_in": "r²SCAN", "starting_structure": "a calculated one from the Open Quantum Materials Database"}, "ground_state": {"method": "r²SCAN", "program": "dft", "energy_above_hull_meV_per_atom": 23, "magnetic_order": "none"}, "notes_on_the_results": {"notes": ["The conductivity isn't settled, since in displacements as large as thermal motion's at 600 K the cubic forces are 32.5% of the harmonic ones, and we trust force constants of the lattice at rest only up to 30%. The fitted force constants give no imaginary phonon.", "Its phonons' widths are on average 10.2% of their frequencies, where we trust this perturbation theory only up to 8%. Without four-phonon scattering, whose calculated rates are unsure once they are so high, the mean width would be 6.2%. The solution itself came to 0.68 W/(m K), as a mean over directions. That and the figures below may be far off, and count as no values. In our tests, crystals that were too anharmonic mostly came out at 0.4 to 0.9 times their measured conductivities, but CuI at 4 times. The force constants were fitted to the forces in 178 randomly displaced supercells, without the long-range forces of Born charges, for which the crystal's gap in r²SCAN is too narrow.", "By direction, the solution came to 0.71 W/(m K) along a, 0.73 along b and 0.60 along c.", "The heat capacity is 1.89 MJ/(m³ K). In displacements as large as classical thermal motion's, the cubic forces are 33% of the harmonic ones. The strongest bonds set that figure, which says little of a loosely held atom. Over all the modes, most of which carry little heat, the phonons' widths are on average 10.2% of their frequencies, and would be 6.2% without four-phonon scattering. Four-phonon collisions make 39% of the scattering of those that carry the heat.", "Half of the heat is carried by phonons below 25 cm⁻¹, and nine tenths below 89, in a spectrum that reaches 354 and whose widest gap runs from 296 to 330. Half is carried by free paths of over 11 nm, in modes that hold 0.39% of the heat capacity. Half is carried by phonons that are faster than 1.8 km/s, and half by those that live longer than 7.1 ps. These medians follow whichever modes still carry the heat, so more scattering can raise them.", "By frequency, in steps of 20 cm⁻¹ from zero, the shares of the heat are 36, 26, 10, 11, 8 and 4%, with 4% above 120. By branch, counted from the lowest at each wavevector, the first 6 carry 20, 30, 14, 6, 5 and 5%, and the other 18 together 20%.", "These are the 8 modes with the largest shares of the heat on this mesh of 1,260 wavevectors, each with its number of equivalent wavevectors, its frequency, speed and lifetime, and their joint share: branch 2 at q = (0, 1/7, 0), ×2, 14 cm⁻¹, 2.2 km/s, 71 ps, 5.2%; branch 2 at q = (1/9, 1/7, 0), ×4, 18 cm⁻¹, 2.2 km/s, 42 ps, 4.8%; branch 3 at q = (0, 0, 1/5), ×2, 23 cm⁻¹, 3.4 km/s, 26 ps, 4.6%; branch 2 at q = (0, 0, 1/5), ×2, 14 cm⁻¹, 2.2 km/s, 53 ps, 3.8%; branch 2 at q = (1/9, 0, 1/5), ×4, 16 cm⁻¹, 1.9 km/s, 38 ps, 3.5%; branch 3 at q = (1/9, 0, 0), ×2, 19 cm⁻¹, 4.0 km/s, 16 ps, 2.7%; branch 2 at q = (1/9, 0, 0), ×2, 10 cm⁻¹, 2.2 km/s, 45 ps, 2.2%; branch 3 at q = (0, 1/7, 0), ×2, 25 cm⁻¹, 3.7 km/s, 10 ps, 2.1%. The modes nearest Γ also stand for the longer waves that the mesh misses, so their shares, and those of the lowest frequencies, depend on the mesh. The four-phonon rates are sampled at random, so the lifetime and share of a mode that is scattered mostly that way can be far off.", "It would be 65% higher without four-phonon scattering, the same with one isotope of each element, and the same by relaxation times, which treat every collision as resisting the flow. Tunnelling between modes gives 24% of it, or 0.16 W/(m K), which is left out of the shares of the heat above. Our own correction for the longest sound waves, which phono3py's mesh samples poorly, gives 13% of the conductivity. In grains of 100 nm, whose walls scatter every phonon, it is 0.55 W/(m K), or 81% as much. Of the heat in those grains, tunnelling aside, half is carried below 36 cm⁻¹ and nine tenths below 101, and the lowest three branches carry 52%. With the bulk crystal's tunnelling, the conductivity within such a grain is 0.59 W/(m K) along a, 0.61 along b and 0.47 along c. Tunnelling isn't calculated again for the mean values without four-phonon scattering, with one isotope of each element and in grains, but is held at 0.16 W/(m K).", "By the fitted force constants, the lowest optical mode at Γ is 34 cm⁻¹, moving the atoms mostly along a, with 55% of its kinetic energy on Hg, 23% on Cu and 20% on Se; and the lowest mode of the waves that double the cell, at the zone-boundary point q = (0, 0, 1), is 27 cm⁻¹, moving the atoms mostly along a, with 80% of its kinetic energy on Hg. Under 40 cm⁻¹ the fit can be off by tens of cm⁻¹, and can hide a weak instability.", "At 600 K its phonons are strongly damped. Heat then also shifts their frequencies, which is left out, and can change the value by a third or more.", "A separate calculation of its harmonic spectrum, by frozen waves, found no imaginary mode at its own wavevectors."]}, "run_times": {"this_property": ["Drawing of randomly displaced supercells: 2 s on 4 vCPUs (AMD EPYC).", "r²SCAN single point, 182 runs: from 14 s (24 atoms, 32 k-points) to 82 s (40 atoms, 60 k-points) on 16 vCPUs (AMD EPYC), summing to 88 min.", "phono3py and FourPhonon, phonon Boltzmann transport with three-phonon scattering and randomly sampled four-phonon processes, after a fit of force constants to given forces (8 atoms, 1,260 three-phonon q-points): 3.1 min on 16 vCPUs (Intel Xeon).", "Together these used 24 vCPU-hours."]}}